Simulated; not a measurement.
{"formula": "SnC2O4", "space_group": "C2/c", "property": "surface energy and band edges", "of": {"face": "(1 0 -1)", "termination": "O, with O at 0.08 Å and C at 0.54 Å beneath it as cut"}, "method": {"name": "r²SCAN+rVV10 on a slab, with HSE06 for the band edges that are marked so", "program": "dft", "known_error": "In our tests on ten faces, ionisation energies were on average 0.4 eV off in HSE06 and 0.8 in r²SCAN, and up to 1.1 and 1.7 too low (MgO), and seven faces' affinities 0.3 and 0.4 eV off on average, and up to 0.9 and 1.2; the surface energy is untested."}, "notes": ["Layers, chains or molecules can stay where the learned potential left them, with forces under the limit, so the outer atoms' moves are unsure.", "The cut breaks only long contacts, 8.4 Sn–O (2.84 Å) per nm², for the two new faces together.", "The slab is bare and stoichiometric. A learned potential (PET-OMat) chose its cut and starting positions, from which r²SCAN+rVV10 relaxed it, with its middle held. A reconstruction may have been missed.", "The values leave out spin–orbit coupling.", "The remaining notes are on the crystal's structure and ground state.", "The gap in r²SCAN+rVV10 is typically 20 to 30% too narrow, by our tests."], "values": {"surface_energy_J_per_m2": 0.22, "ionisation_energy_eV": 7.09, "electron_affinity_eV": 4.27, "ionisation_energy_hse06_eV": 7.61, "electron_affinity_hse06_eV": 3.79, "gap_at_face_eV": 2.83, "tensile_surface_stress_averaged_over_directions_N_per_m": 0.1, "outer_atoms_move_out_from_slab_middle_A": {"O": -0.04}}, "structure": {"cell": {"a": 10.261, "b": 5.421, "c": 8.166, "beta": 124.76}, "sites": [["Sn", "4e", 0, 0.1245, 0.25], ["C", "8f", 0.1975, 0.2979, 0.0327], ["O", "8f", 0.066, 0.1904, 0.9596], ["O", "8f", 0.2482, 0.4735, 0.152]], "relaxed_in": "r²SCAN+rVV10", "starting_structure": "a calculated one from the Materials Project", "slab": {"atoms": 70, "thickness_A": 19.7, "surface_cell": {"a": 5.42, "b": 8.74, "gamma": 90.0}}}, "ground_state": {"method": "r²SCAN+rVV10", "program": "dft", "energy_above_hull_meV_per_atom": 170, "magnetic_order": "none"}, "run_times": {"this_property": ["The learned potential PET-OMat, first guess at the structure, which DFT may not use (14 atoms): 13 s on 4 vCPUs (AMD EPYC).", "The learned potential PET-OMat, screening and relaxations of candidate slabs, 3 runs (at most 128 atoms): from 2.3 min (1 face) to 12 min (14 faces) on 16 vCPUs (AMD EPYC), summing to 17 min.", "r²SCAN+rVV10 relaxation in a fixed cell, 7 runs (cell with vacuum): from 21 s (42 atoms, 9 k-points, 6 steps) to 2.5 min (98 atoms, 21 k-points, 9 steps) on 16 vCPUs, summing to 8.2 min.", "r²SCAN+rVV10 single point, 10 runs: from 9 s (42 atoms, 6 k-points, cell with vacuum) to 2.6 min (98 atoms, 50 k-points, cell with vacuum) on 16 vCPUs (AMD EPYC), summing to 6.8 min.", "r²SCAN+rVV10 single point, 2 runs (14 atoms): 13 s (72 k-points) and 14 s (84 k-points) on 4 vCPUs (AMD EPYC).", "r²SCAN+rVV10 single point with band energies, 2 runs (70 atoms, 12 k-points, cell with vacuum): 48 s (bands at 22 k-points) and 59 s (bands at 29 k-points) on 16 vCPUs (AMD EPYC).", "r²SCAN+rVV10 single point with band energies, 2 runs (14 atoms, bands at 1 k-point): 9 s (60 k-points) and 9 s (45 k-points) on 4 vCPUs (AMD EPYC).", "HSE06 single point with band energies (14 atoms, 60 k-points, bands at 3 k-points): 22 s on 16 vCPUs (AMD EPYC).", "HSE06 single point, 2 runs (42 atoms, 6 k-points, cell with vacuum): 4.7 to 5.6 min each on 16 vCPUs (AMD EPYC).", "HSE06 single point (70 atoms, 8 k-points, cell with vacuum): 3.0 min on 16 vCPUs (AMD EPYC).", "Together these used 13 vCPU-hours.", "These runs were for 3 cuts of its faces together."]}}